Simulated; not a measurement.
{"formula": "LaHI2", "space_group": "R3m", "property": "band gap", "method": {"name": "HSE06, without phonons or spin–orbit coupling, but for the values that name the coupling", "program": "dft"}, "notes": ["The change that spin–orbit coupling makes to the gap is from HSE06 made self-consistent with it.", "Coordinates of k are in the reciprocal axes of the conventional cell."], "structure": {"cell": {"a": 4.214, "c": 23.373}, "sites": [["La", "3a", 0, 0, 0], ["H", "3a", 0, 0, 0.3333], ["I", "3a", 0, 0, 0.5733], ["I", "3a", 0, 0, 0.76]], "relaxed_in": "r²SCAN+rVV10", "starting_structure": "a calculated one from the Open Quantum Materials Database"}, "values": {"band_gap_eV": 4.01, "gap_type": "direct", "valence_top_at": "zone-boundary point k = (0, 0, 1.5)", "conduction_bottom_at": "zone-boundary point k = (0, 0, 1.5)", "least_direct_gap_eV": 4.01, "band_gap_with_spin_orbit_eV": 3.85, "least_direct_gap_with_spin_orbit_eV": 3.85}, "ground_state": {"method": "r²SCAN+rVV10", "program": "dft", "energy_above_hull_meV_per_atom": 0, "band_gap_eV": 3.35, "band_gap_with_spin_orbit_eV": 3.22, "magnetic_order": "none"}, "notes_on_the_results": {"notes": ["The valence bands are as high at a point near k = (0.02, 0.04, 1.43), to within 0.01 eV."], "on_the_method": {"known_error": "In our tests on ten ionic halides to which it gave 4 to 6 eV, HSE06 was 1.1 to 2.6 eV narrower than the measured band gap."}}, "run_times": {"this_property": ["HSE06 single point with band energies, 3 runs (4 atoms): from 4 s (49 k-points, bands at 1 k-point) to 13 s (49 k-points, bands at 4 k-points) on 16 vCPUs, summing to 24 s.", "HSE06+SOC single point with band energies (4 atoms, 32 k-points, bands at 1 k-point): 23 s on 16 vCPUs (AMD EPYC).", "Together these used 13 vCPU-minutes."]}}